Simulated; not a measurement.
{"series": "added X (1.1 per nm², or 1/12 for each (1×1) cell of the unreconstructed face), on bare Au(111)", "what_changes": "the halogen X", "about": "These values are gathered from the members' own records, and the series may have further members that aren't given here. A pair of members is compared in the methods that have both. The methods disagree on it if two put it in opposite orders, each by more than any stated margin, and it's otherwise too close to tell if one is within that margin. Signs are counted likewise. A percentage is null where the mean size is within the margin. Agreement between methods doesn't show that they're right.", "quantities": [{"quantity": "the mean energy of 1/2 X₂(g) → X(surface), in eV", "methods_and_checks": ["r²SCAN+rVV10, on the lowest structures that a search on learned potentials and DFT's relaxations found. A mean or a change counts from the starting surface. RPBE and rev-vdW-DF2 are single points on the r²SCAN+rVV10 structures and lattice, and of those only rev-vdW-DF2 has dispersion. The cell keeps the untreated lattice, so a modified layer can be strained. Energies have no zero-point, thermal or spin–orbit terms, and none is a barrier. Against measurements, r²SCAN+rVV10 overbound atoms on metals by a mean 12% of their bonds (28% for halogens), where RPBE erred by 5%, and its shifts of levels were off by 38%. Both missed our marks."], "members": [{"member": "F", "note": "The added atoms lie on the surface, and break none of its back bonds.", "r²SCAN+rVV10": -2.04, "RPBE": -1.37, "rev-vdW-DF2": -1.75}, {"member": "Cl", "note": "The added atoms lie on the surface, and break none of its back bonds.", "r²SCAN+rVV10": -1.34, "RPBE": -0.55, "rev-vdW-DF2": -1.05}], "agreement": {"margin": 0.03, "all methods": {"on_each_member's_sign": {"agree": 2, "disagree": 0}, "on_each_pair's_order": {"agree": 1, "disagree": 0}}, "RPBE against r²SCAN+rVV10": {"on_each_member's_sign": {"agree": 2, "disagree": 0}, "on_each_pair's_order": {"agree": 1, "disagree": 0}, "mean_difference": 0.73, "mean_absolute_difference_as_percent_of_the_mean_size": 43.2, "mean_absolute_difference_in_changes_between_members_as_percent_of_their_mean_size": 17.1}, "rev-vdW-DF2 against r²SCAN+rVV10": {"on_each_member's_sign": {"agree": 2, "disagree": 0}, "on_each_pair's_order": {"agree": 1, "disagree": 0}, "mean_difference": 0.29, "mean_absolute_difference_as_percent_of_the_mean_size": 17.2, "mean_absolute_difference_in_changes_between_members_as_percent_of_their_mean_size": 0.0}}}, {"quantity": "the change of the work function, in eV", "methods_and_checks": ["r²SCAN+rVV10, on the lowest structures that a search on learned potentials and DFT's relaxations found. A mean or a change counts from the starting surface. RPBE and rev-vdW-DF2 are single points on the r²SCAN+rVV10 structures and lattice, and of those only rev-vdW-DF2 has dispersion. The cell keeps the untreated lattice, so a modified layer can be strained. Energies have no zero-point, thermal or spin–orbit terms, and none is a barrier. Against measurements, r²SCAN+rVV10 overbound atoms on metals by a mean 12% of their bonds (28% for halogens), where RPBE erred by 5%, and its shifts of levels were off by 38%. Both missed our marks."], "members": [{"member": "F", "r²SCAN+rVV10": 0.28, "RPBE": 0.27, "rev-vdW-DF2": 0.27}, {"member": "Cl", "r²SCAN+rVV10": 0.17, "RPBE": 0.17, "rev-vdW-DF2": 0.14}], "agreement": {"margin": 0.03, "all methods": {"on_each_member's_sign": {"agree": 2, "disagree": 0}, "on_each_pair's_order": {"agree": 1, "disagree": 0}}, "RPBE against r²SCAN+rVV10": {"on_each_member's_sign": {"agree": 2, "disagree": 0}, "on_each_pair's_order": {"agree": 1, "disagree": 0}, "mean_difference": -0.005, "mean_absolute_difference_as_percent_of_the_mean_size": 2.2, "mean_absolute_difference_in_changes_between_members_as_percent_of_their_mean_size": 9.1}, "rev-vdW-DF2 against r²SCAN+rVV10": {"on_each_member's_sign": {"agree": 2, "disagree": 0}, "on_each_pair's_order": {"agree": 1, "disagree": 0}, "mean_difference": -0.02, "mean_absolute_difference_as_percent_of_the_mean_size": 8.9, "mean_absolute_difference_in_changes_between_members_as_percent_of_their_mean_size": 18.2}}}, {"quantity": "the energy to take off Au(g), in eV", "methods_and_checks": ["r²SCAN+rVV10. Each value is one local removal from the lowest structure that a search found, with ligands from within 5 Å. What stays behind was only relaxed, so a value is an upper bound, and can jump by several eV between members with the atom that was within reach and how well its hole heals. All the methods share those structures, so their agreement doesn't make such a jump a trend in etching. None has been checked against a measurement. RPBE and rev-vdW-DF2 are single points on the r²SCAN+rVV10 structures and lattice, and of those only rev-vdW-DF2 has dispersion. The cell keeps the untreated lattice, so a modified layer can be strained. Energies have no zero-point, thermal or spin–orbit terms, and none is a barrier."], "members": [{"member": "F", "note": "Bonds cut: 7 Au–Au and 1 Au–F.", "r²SCAN+rVV10": 4.37, "RPBE": 2.71, "rev-vdW-DF2": 3.82}, {"member": "Cl", "note": "Bonds cut: 7 Au–Au and 1 Au–Cl.", "r²SCAN+rVV10": 4.27, "RPBE": 2.65, "rev-vdW-DF2": 3.75}], "agreement": {"margin": 0.03, "all methods": {"on_each_member's_sign": {"agree": 2, "disagree": 0}, "on_each_pair's_order": {"agree": 1, "disagree": 0}}, "RPBE against r²SCAN+rVV10": {"on_each_member's_sign": {"agree": 2, "disagree": 0}, "on_each_pair's_order": {"agree": 1, "disagree": 0}, "mean_difference": -1.64, "mean_absolute_difference_as_percent_of_the_mean_size": 38.0, "mean_absolute_difference_in_changes_between_members_as_percent_of_their_mean_size": 40.0}, "rev-vdW-DF2 against r²SCAN+rVV10": {"on_each_member's_sign": {"agree": 2, "disagree": 0}, "on_each_pair's_order": {"agree": 1, "disagree": 0}, "mean_difference": -0.535, "mean_absolute_difference_as_percent_of_the_mean_size": 12.4, "mean_absolute_difference_in_changes_between_members_as_percent_of_their_mean_size": 30.0}}}, {"quantity": "the energy to take off AuX(g), in eV", "methods_and_checks": ["r²SCAN+rVV10. Each value is one local removal from the lowest structure that a search found, with ligands from within 5 Å. What stays behind was only relaxed, so a value is an upper bound, and can jump by several eV between members with the atom that was within reach and how well its hole heals. All the methods share those structures, so their agreement doesn't make such a jump a trend in etching. None has been checked against a measurement. RPBE and rev-vdW-DF2 are single points on the r²SCAN+rVV10 structures and lattice, and of those only rev-vdW-DF2 has dispersion. The cell keeps the untreated lattice, so a modified layer can be strained. Energies have no zero-point, thermal or spin–orbit terms, and none is a barrier."], "members": [{"member": "F", "note": "Bonds cut: 9 Au–Au and 3 Au–F. It had none of its 1 ligand, and took 1 from other atoms.", "r²SCAN+rVV10": 4.34, "RPBE": 2.34, "rev-vdW-DF2": 3.64}, {"member": "Cl", "note": "Bonds cut: 7 Au–Au and 2 Au–Cl. It had 1 of its 1 ligand already.", "r²SCAN+rVV10": 4.15, "RPBE": 2.05, "rev-vdW-DF2": 3.48}], "agreement": {"margin": 0.03, "all methods": {"on_each_member's_sign": {"agree": 2, "disagree": 0}, "on_each_pair's_order": {"agree": 1, "disagree": 0}}, "RPBE against r²SCAN+rVV10": {"on_each_member's_sign": {"agree": 2, "disagree": 0}, "on_each_pair's_order": {"agree": 1, "disagree": 0}, "mean_difference": -2.05, "mean_absolute_difference_as_percent_of_the_mean_size": 48.3, "mean_absolute_difference_in_changes_between_members_as_percent_of_their_mean_size": 52.6}, "rev-vdW-DF2 against r²SCAN+rVV10": {"on_each_member's_sign": {"agree": 2, "disagree": 0}, "on_each_pair's_order": {"agree": 1, "disagree": 0}, "mean_difference": -0.685, "mean_absolute_difference_as_percent_of_the_mean_size": 16.1, "mean_absolute_difference_in_changes_between_members_as_percent_of_their_mean_size": 15.8}}}]}